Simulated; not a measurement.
{"formula": "La2Ir4Ge3P", "space_group": "P-4m2", "property": "relaxed structure and formation energy", "method": {"name": "r²SCAN", "program": "our DFT code", "known_error": "On alloys and other crystals with few anions or none in our tests, it missed measured formation enthalpies by 0.05 eV per atom and volumes by 1.5% on average. Its competing phases and elements may have used any of our builds. Put on one zero, their energies agreed within 0.13 meV per atom in nine of ten, but about one magnetic run in fifty ended in another state."}, "notes": ["A learned potential took the relaxation's first steps, and DFT finished it. No distortion of lower symmetry was looked for, except any that an order of spins or orbitals brings, so the crystal may be unstable against one.", "The values with spin–orbit coupling rest on a further run, with no atom moved. All the others leave it out. In our tests on six compounds, our DFT code and VASP differed by 0.01 eV per atom on average in the coupling's effect on the formation energy.", "The hull is built from a list of measured and predicted phases of these elements, in the same method. Most of those were relaxed by a learned potential and then loosely by DFT, which in a few left the potential's cell as it was.", "In our tests the cohesive energies of 22 transition metals missed by 0.4 eV per atom on average, and a compound carries its elements' errors in proportion.", "The states at the Fermi level are averaged over about 0.1 eV.", "A label such as Ir1 counts that element's sites, in the structure's order.", "Our list of phases has no other structure of this formula, so none was compared."], "values": {"formation_energy_eV_per_atom": -0.938, "energy_above_hull_meV_per_atom": 2, "cohesive_energy_eV_per_atom": 6.08, "band_gap_eV": 0.0, "states_at_fermi_level_per_eV_per_atom": 0.36, "unenhanced_sommerfeld_coefficient_mJ_per_K2_per_mol_of_atoms": 0.84, "density_g_per_cm3": 11.72, "volume_Å3_per_atom": 18.36, "magnetic_order": "none", "formation_energy_with_spin_orbit_eV_per_atom": -0.925, "band_gap_with_spin_orbit_eV": 0.0, "states_at_fermi_level_with_spin_orbit_per_eV_per_atom": 0.38, "dimensions_of_bonding": 3, "is_polar": false, "nearest_neighbours_Å": {"Ir–Ge": 2.43, "Ir–P": 2.43, "La–Ge": 3.2}, "neighbours": {"La": "6 Ge (2 at 3.20 and 4 at 3.30 Å), 2 P at 3.20 Å and 9 Ir (4 at 3.28, 4 at 3.37 and 1 at 3.52 Å) [1 more Ge at 3.90 Å]", "Ir1 and Ir2": "4 Ge at 2.52 Å, 4 Ir at 3.04 Å and 4 La at 3.37 Å", "Ir3": "3 Ge (2 at 2.43 and 1 at 2.51 Å), 2 P at 2.43 Å and 5 La (4 at 3.28 and 1 at 3.52 Å)", "Ge1": "4 Ir at 2.43 Å and 4 La at 3.20 Å", "Ge2": "5 Ir (1 at 2.51 and 4 at 2.52 Å) and 4 La at 3.30 Å [1 more La at 3.90 Å]", "P": "4 Ir at 2.43 Å and 4 La at 3.20 Å [distorted PIr₄La₄ triangular dodecahedron]"}, "lowest_mixture_of_other_formulas": [{"formula": "LaIr2Ge2", "space_group": "P4/nmm", "share_of_atoms": 0.75, "formation_energy_eV_per_atom": -0.869, "structure_is_from": "the Materials Project"}, {"formula": "LaIr2P2", "space_group": "C2", "share_of_atoms": 0.25, "formation_energy_eV_per_atom": -1.153, "structure_is_from": "our own calculations"}], "energy_above_that_mixture_meV_per_atom": 2}, "structure": {"cell": {"a": 4.298, "c": 9.937}, "sites": [["La", "2g", 0, 0.5, 0.2608], ["Ir", "1a", 0, 0, 0], ["Ir", "1b", 0.5, 0.5, 0], ["Ir", "2g", 0, 0.5, 0.615], ["Ge", "1c", 0.5, 0.5, 0.5], ["Ge", "2g", 0, 0.5, 0.8681], ["P", "1d", 0, 0, 0.5]], "relaxed_in": "r²SCAN", "before_relaxation": {"source": "a calculated one from the Alexandria database", "space_group": "P-4m2", "cell": {"a": 4.313, "c": 10.032}, "sites": [["La", "2g", 0, 0.5, 0.2609], ["Ir", "1a", 0, 0, 0], ["Ir", "1b", 0.5, 0.5, 0], ["Ir", "2g", 0, 0.5, 0.6158], ["Ge", "1c", 0.5, 0.5, 0.5], ["Ge", "2g", 0, 0.5, 0.8673], ["P", "1d", 0, 0, 0.5]]}}, "notes_on_the_results": {"notes": ["The formation energy is relative to double hcp La, fcc Ir, diamond Ge and black P (measured enthalpies usually start from red P or else from white P, which lies higher).", "No lower state came from starting with parallel spins."]}, "run_times": {"relaxation_and_ground_state": ["The learned potential PET-MAD, first guess at the structure, which DFT may not use (10 atoms): 18 s on 4 vCPUs (AMD EPYC).", "Our DFT code, r²SCAN single point, 5 runs (10 atoms): from 12 s (192 k-points, light settings) to 24 s (486 k-points) on 4 vCPUs (AMD EPYC), summing to 91 s.", "Our DFT code, r²SCAN relaxation (10 atoms, 196 k-points, 6 steps): 32 s on 4 vCPUs (AMD EPYC).", "Our DFT code, r²SCAN single point with band energies (10 atoms, 256 k-points, bands at 126 k-points): 12 s on 16 vCPUs (AMD EPYC).", "Our DFT code, r²SCAN single point with density of states (10 atoms, 147 k-points, 1,176-point k-mesh for the density of states): 31 s on 4 vCPUs (AMD EPYC).", "Our DFT code, r²SCAN+SOC single point with density of states (10 atoms, 147 k-points, 1,176-point k-mesh for the density of states): 35 s on 16 vCPUs (AMD EPYC).", "Together these used 24 vCPU-minutes."]}}